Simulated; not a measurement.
{"formula": "RaHgAs2O7", "space_group": "P-1", "property": "electric field gradients and quadrupole couplings", "method": {"name": "r²SCAN", "program": "dft", "known_error": "These runs use's own PAW data, which differ from the ground state's."}, "notes": ["The gradients are for atoms at rest. Vzz is the tensor's principal value of largest size. A coupling is the size of eQVzz/h, for the isotope's tabulated quadrupole moment Q (Stone, IAEA, INDC(NDS)-0833, 2021). A site's number counts its element's sites in the structure's order.", "Spin–orbit coupling is left out, which can move the gradients at and beside Hg. In our tests it moved some heavy elements' by next to nothing, and Bi's in Bi₂Se₃ by over half.", "We haven't compared a gradient at Ra and Hg with measurement, so the known error doesn't cover it.", "The remaining notes are on the crystal's structure and ground state.", "Nearly all the compounds of Ra from which the hull is built are copies of like elements' compounds, so a missing competing phase is likelier than usual.", "The gap in r²SCAN is typically 20 to 30% too narrow, by our tests."], "caution": "Some of these results are doubtful; see the notes after them.", "values": {"sites": {"Ra": {"Vzz_1e21_V_per_m2": 17.1, "asymmetry": 0.87}, "Hg": {"Vzz_1e21_V_per_m2": -32.3, "asymmetry": 0.88, "Vzz_axis": "towards a neighbouring O", "isotope": "201Hg", "quadrupole_coupling_size_MHz": 302, "highest_NQR_line_MHz": 169}, "As1": {"Vzz_1e21_V_per_m2": 14.8, "asymmetry": 0.57, "isotope": "75As", "quadrupole_coupling_size_MHz": 112, "highest_NQR_line_MHz": 58.8}, "As2": {"Vzz_1e21_V_per_m2": 12.2, "asymmetry": 0.61, "isotope": "75As", "quadrupole_coupling_size_MHz": 91.7, "highest_NQR_line_MHz": 48.6}, "O1": {"Vzz_1e21_V_per_m2": 12.2, "asymmetry": 0.21, "isotope": "17O", "quadrupole_coupling_size_MHz": 7.57, "highest_NQR_line_MHz": 2.25}, "O2": {"Vzz_1e21_V_per_m2": 12.0, "asymmetry": 0.71, "isotope": "17O", "quadrupole_coupling_size_MHz": 7.4, "highest_NQR_line_MHz": 2.06}, "O3": {"Vzz_1e21_V_per_m2": 13.6, "asymmetry": 0.21, "isotope": "17O", "quadrupole_coupling_size_MHz": 8.4, "highest_NQR_line_MHz": 2.5}, "O4": {"Vzz_1e21_V_per_m2": 13.9, "asymmetry": 0.65, "isotope": "17O", "quadrupole_coupling_size_MHz": 8.59, "highest_NQR_line_MHz": 2.41}, "O5": {"Vzz_1e21_V_per_m2": 13.0, "asymmetry": 0.04, "isotope": "17O", "quadrupole_coupling_size_MHz": 8.06, "highest_NQR_line_MHz": 2.42}, "O6": {"Vzz_1e21_V_per_m2": 12.6, "asymmetry": 0.29, "isotope": "17O", "quadrupole_coupling_size_MHz": 7.82, "highest_NQR_line_MHz": 2.31}, "O7": {"Vzz_1e21_V_per_m2": 13.1, "asymmetry": 0.75, "isotope": "17O", "quadrupole_coupling_size_MHz": 8.13, "highest_NQR_line_MHz": 2.24}}}, "structure": {"cell": {"a": 5.858, "b": 7.487, "c": 8.072, "alpha": 102.54, "beta": 91.9, "gamma": 92.61}, "sites": [["Ra", "2i", 0.2337, 0.2597, 0.4282], ["Hg", "2i", 0.2203, 0.1571, 0.8991], ["As", "2i", 0.2775, 0.6651, 0.8943], ["As", "2i", 0.2691, 0.7617, 0.2973], ["O", "2i", 0.0769, 0.8146, 0.8781], ["O", "2i", 0.0339, 0.889, 0.311], ["O", "2i", 0.2423, 0.4626, 0.7635], ["O", "2i", 0.2557, 0.6098, 0.097], ["O", "2i", 0.2669, 0.6368, 0.444], ["O", "2i", 0.5008, 0.0941, 0.6845], ["O", "2i", 0.4605, 0.2311, 0.1132]], "relaxed_in": "r²SCAN", "starting_structure": "a guess, made by putting other elements into another crystal's structure, with its cell estimated from like compounds, by learned potentials and a fit to DFT's volumes"}, "ground_state": {"method": "r²SCAN", "program": "dft", "energy_above_hull_meV_per_atom": 0, "magnetic_order": "none"}, "notes_on_the_results": {"notes": ["Where the asymmetry is near 1, Vzz's sign and axis say little.", "The remaining notes are on the crystal's structure and ground state.", "The crystal's relaxation moved far from the starting structure."]}, "run_times": {"this_property": ["r²SCAN single point with electric field gradients (22 atoms, 120 k-points): 86 s on 4 vCPUs (Intel Xeon)."]}}